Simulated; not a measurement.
{"material": "amorphous Al₅₉Mg₄₁ oxide", "family": "silicate glasses and oxynitrides", "design": {"base": "Al", "second": "Mg", "second_percent": 41, "third": null, "third_percent": 0, "fourth": null, "fourth_percent": 0, "nitrogen": 0}, "nominal_atomic_percent": {"Al": 25.71, "Mg": 17.86, "O": 56.43}, "method": "One cell of this glass, which learned potentials quenched from the melt and DFT then relaxed. One cell's values scatter about the glass's. Springs kept the hot anions from pairing. So fast a quench leaves more disorder than a real glass has, and the composition may really crystallise or unmix. VASP then calculated the cells in r²SCAN+rVV10 at one k-point, without spin. A cell counts as relaxed if no force is over 0.15 eV/Å. A learned potential proposes how the ions follow a strain or a field, and directions in which it slides are pinned. That can leave one cell's modulus a fifth too high. The moduli are Voigt's averages, an upper bound. Neighbours are counted within 1.32 times the cation's usual distance to its three nearest anions, and their means are over the cations. The mean bond length averages each kind of bond's median. The formation energy is from the elements' crystals and molecules, whose runs had their own cutoff and k-meshes, with no correction. The electrons' responses are plain r²SCAN's. The spectrum is of independent electrons on a finer mesh, with the empty bands raised by HSE06's shift. Tauc's line is fitted where α is 30,000 to 200,000 per cm, and no gap is given where it ends well below the cells' lowest transitions. The index is at 633 nm, from ε∞ in a finite field, with that spectrum's dispersion.", "check_against_measurements": {"summary": "Against measurements on dense films and bulk glasses of oxides and oxynitrides, this method's mean error, and its root-mean-square error in a change, were: density 1% low and 5% (45 cases); Young's modulus 18% low and 21% (29 cases); index 1% high and 3% (34 cases); dielectric constant κ 3% low and 37% (76 cases); Tauc gap 13% low and 23% (31 cases, and 1 with no value). Over amorphous materials of all sorts, they were 1% high and 2% for 50 bond lengths, and 1% high and 13% for 53 coordination numbers. No formation energy or thermal conductivity was compared.", "properties": {"density": {"bar": "met", "least_change_taken_as_resolved": "12%"}, "Young's modulus": {"bar": "missed, with an error in a change of 21% (23% among films), against a bar of 11% and 64% for predicting no change", "least_change_taken_as_resolved": "26%"}, "refractive index": {"bar": "missed, with an error in a change of 4.1% among films, against a bar of 3.5% and 19% for predicting no change", "least_change_taken_as_resolved": "7%"}, "dielectric constant κ": {"bar": "missed, with an error in a change of 37% (45% among films), against a bar of 15% and 90% for predicting no change", "least_change_taken_as_resolved": "57%"}, "Tauc gap": {"bar": "missed, with an error in a change of 23%, against a bar of 9% and 39% for predicting no change", "least_change_taken_as_resolved": "26%"}, "mean bond length": {"bar": "missed, with an error in a change of 2.7% among films, against a bar of 2% and 22% for predicting no change", "least_change_taken_as_resolved": "4%"}, "mean coordination number": {"bar": "missed, with an error in a change of 13% (15% among films), against a bar of 10% and 69% for predicting no change", "least_change_taken_as_resolved": "17%"}}}, "atoms_in_the_cell": {"Al": 26, "Mg": 18, "O": 57}, "density_g_per_cm3": 2.956, "youngs_modulus_gpa": 153.977, "mean_coordination": 4.636, "mean_bond_length_angstrom": 1.902, "formation_energy_ev_per_atom": -3.118, "bulk_modulus_gpa": 114.081, "shear_modulus_gpa": 60.381, "failures": [], "structure_from_the_learned_potential": {"cubic_cell_side_angstrom": 10.481, "positions_angstrom": {"Al": [[0.345, 4.871, 1.531], [2.421, 9.679, 3.171], [8.276, 9.828, 4.266], [7.767, 3.321, 0.683], [8.25, 0.288, 1.07], [2.249, 8.606, 6.229], [5.404, 4.211, 10.181], [4.37, 6.365, 5.088], [6.316, 0.93, 6.282], [4.04, 2.917, 2.135], [3.96, 2.336, 7.905], [0.024, 2.339, 10.086], [1.504, 5.574, 6.51], [7.469, 7.006, 4.464], [8.047, 2.048, 3.844], [0.676, 2.587, 6.802], [9.566, 8.207, 9.797], [2.035, 7.554, 1.156], [0.321, 0.347, 5.201], [6.575, 8.695, 10.322], [5.159, 9.097, 5.304], [4.272, 9.746, 8.206], [5.649, 5.091, 2.619], [8.78, 4.671, 6.132], [1.161, 2.354, 3.333], [9.104, 10.431, 7.231]], "Mg": [[9.823, 7.894, 2.337], [7.558, 6.467, 1.332], [5.37, 1.14, 10.413], [0.8, 10.081, 1.051], [2.628, 5.135, 3.343], [5.691, 4.572, 7.562], [4.771, 8.071, 2.637], [2.678, 4.681, 9.889], [1.728, 0.541, 8.416], [4.727, 7.014, 10.034], [8.761, 4.545, 3.184], [10.39, 4.766, 8.88], [5.63, 0.631, 3.162], [7.883, 5.838, 9.016], [1.634, 7.28, 8.782], [5.831, 3.468, 5.092], [8.061, 2.704, 8.525], [9.618, 7.706, 6.871]], "O": [[5.425, 5.209, 5.818], [1.474, 0.702, 2.687], [1.766, 5.326, 8.222], [0.035, 3.642, 2.77], [0.841, 3.931, 0.076], [7.162, 5.765, 3.269], [5.38, 2.479, 6.839], [6.848, 10.367, 0.094], [6.485, 2.755, 9.978], [6.509, 4.787, 1.066], [7.76, 1.066, 7.353], [2.697, 5.529, 5.249], [4.041, 4.139, 0.852], [7.923, 7.552, 10.154], [8.286, 3.59, 4.86], [1.09, 7.342, 6.629], [7.885, 2.978, 2.376], [6.479, 1.698, 4.643], [4.671, 1.39, 1.681], [4.224, 3.801, 8.82], [1.633, 5.974, 1.927], [3.236, 8.791, 1.681], [1.06, 8.588, 2.537], [0.803, 8.164, 10.373], [9.758, 6.643, 8.639], [2.907, 6.7, 10.226], [2.28, 2.262, 7.49], [0.104, 4.409, 6.368], [5.882, 7.659, 1.117], [0.208, 0.741, 7.002], [9.442, 9.432, 5.741], [2.593, 3.237, 2.993], [5.835, 7.591, 4.631], [1.742, 9.724, 4.969], [9.358, 9.412, 0.912], [5.273, 8.656, 9.114], [0.946, 2.072, 5.065], [8.705, 4.344, 10.075], [7.558, 0.289, 2.722], [2.559, 9.237, 7.904], [4.918, 10.264, 6.668], [6.833, 9.85, 5.299], [5.879, 5.667, 9.198], [5.161, 3.603, 3.307], [9.296, 9.18, 8.371], [9.318, 0.864, 4.283], [4.324, 9.729, 3.81], [4.324, 6.174, 3.202], [8.366, 8.215, 3.54], [4.08, 0.863, 8.952], [7.758, 4.405, 7.527], [3.808, 7.925, 5.856], [8.575, 6.396, 5.707], [9.438, 5.979, 1.841], [8.915, 1.797, 0.296], [10.139, 2.807, 8.38], [1.008, 0.928, 10.135]]}}, "structure_relaxed_by_dft": {"cubic_cell_side_angstrom": 10.484, "positions_angstrom": {"Al": [[0.344, 4.869, 1.531], [2.423, 9.685, 3.173], [8.279, 9.829, 4.264], [7.774, 3.331, 0.681], [8.25, 0.288, 1.068], [2.245, 8.609, 6.235], [5.407, 4.214, 10.185], [4.371, 6.372, 5.09], [6.323, 0.927, 6.28], [4.033, 2.918, 2.13], [3.964, 2.337, 7.909], [0.029, 2.339, 10.092], [1.503, 5.571, 6.515], [7.47, 7.011, 4.463], [8.044, 2.044, 3.835], [0.681, 2.585, 6.803], [9.569, 8.211, 9.801], [2.036, 7.554, 1.157], [0.322, 0.348, 5.198], [6.573, 8.696, 10.322], [5.158, 9.103, 5.304], [4.272, 9.751, 8.208], [5.652, 5.095, 2.619], [8.779, 4.671, 6.133], [1.161, 2.356, 3.34], [9.111, 10.429, 7.232]], "Mg": [[9.833, 7.89, 2.341], [7.557, 6.478, 1.338], [5.374, 1.143, 10.417], [0.8, 10.088, 1.053], [2.629, 5.136, 3.344], [5.698, 4.57, 7.567], [4.774, 8.077, 2.64], [2.679, 4.678, 9.887], [1.729, 0.548, 8.417], [4.725, 7.012, 10.033], [8.763, 4.547, 3.189], [10.391, 4.762, 8.881], [5.627, 0.641, 3.157], [7.889, 5.838, 9.023], [1.619, 7.264, 8.79], [5.818, 3.467, 5.09], [8.069, 2.699, 8.527], [9.626, 7.709, 6.871]], "O": [[5.421, 5.206, 5.82], [1.469, 0.703, 2.695], [1.763, 5.318, 8.227], [0.039, 3.649, 2.778], [0.841, 3.931, 0.077], [7.165, 5.766, 3.272], [5.385, 2.47, 6.842], [6.848, 10.37, 0.093], [6.489, 2.759, 9.983], [6.509, 4.796, 1.065], [7.771, 1.07, 7.346], [2.695, 5.54, 5.248], [4.039, 4.145, 0.851], [7.926, 7.555, 10.156], [8.287, 3.586, 4.862], [1.094, 7.341, 6.646], [7.888, 2.987, 2.373], [6.476, 1.701, 4.642], [4.665, 1.39, 1.677], [4.23, 3.8, 8.825], [1.629, 5.976, 1.93], [3.242, 8.789, 1.681], [1.067, 8.59, 2.536], [0.798, 8.159, 10.379], [9.769, 6.643, 8.648], [2.901, 6.697, 10.227], [2.286, 2.264, 7.491], [0.095, 4.414, 6.378], [5.883, 7.661, 1.119], [0.209, 0.74, 7.0], [9.445, 9.434, 5.738], [2.595, 3.236, 3.0], [5.835, 7.595, 4.632], [1.741, 9.724, 4.971], [9.36, 9.414, 0.91], [5.268, 8.654, 9.116], [0.945, 2.074, 5.069], [8.712, 4.345, 10.072], [7.556, 0.29, 2.719], [2.561, 9.253, 7.901], [4.929, 10.263, 6.674], [6.834, 9.854, 5.295], [5.886, 5.669, 9.201], [5.158, 3.606, 3.302], [9.307, 9.18, 8.373], [9.32, 0.865, 4.276], [4.317, 9.74, 3.813], [4.327, 6.177, 3.205], [8.366, 8.216, 3.533], [4.089, 0.865, 8.954], [7.764, 4.404, 7.533], [3.805, 7.931, 5.853], [8.575, 6.398, 5.708], [9.437, 5.978, 1.84], [8.921, 1.795, 0.296], [10.148, 2.802, 8.382], [1.02, 0.93, 10.142]]}}, "run_times": ["melt and quench on the learned potential PET-MAD-S 1.6 (with VASP's single points, to correct its pressure), 6 runs (101 atoms): 5,488 to 11,635 s each on 4 vCPUs (AMD EPYC).", "r²SCAN+rVV10 relaxation in VASP, 6 runs (101 atoms): 235 to 512 s each on 16 vCPUs (AMD EPYC, Intel Xeon).", "r²SCAN response to a field in VASP, 4 runs (101 atoms): 535 to 1,122 s each on 16 vCPUs (AMD EPYC).", "r²SCAN+rVV10 force constants in VASP, 4 runs (101 atoms): 511 to 988 s each on 16 vCPUs (AMD EPYC, Intel Xeon).", "r²SCAN+rVV10 elastic constants in VASP, 6 runs (101 atoms): 589 to 1,184 s each on 16 vCPUs (AMD EPYC, Intel Xeon).", "HSE06 levels in VASP, 4 runs (101 atoms): 113 to 137 s each on 16 vCPUs (AMD EPYC).", "r²SCAN optical spectrum in VASP, 4 runs (101 atoms): 352 to 427 s each on 16 vCPUs (AMD EPYC, Intel Xeon)."]}